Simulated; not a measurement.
{"material": "amorphous W₇₉Ta₂₁", "family": "amorphous metals", "design": {"base": "W", "second": "Ta", "second_percent": 21, "third": null, "third_percent": 0, "fourth": null, "fourth_percent": 0}, "nominal_atomic_percent": {"Ta": 21.0, "W": 79.0}, "method": "One cell of this glass, which learned potentials quenched from the melt and DFT then relaxed. One cell's values scatter about the glass's. So fast a quench leaves more disorder than a real glass has, and the composition may really crystallise or unmix. VASP then calculated the cells in r²SCAN at one k-point, without spin. A cell counts as relaxed if no force is over 0.15 eV/Å. For the moduli, our DFT code relaxed the atoms of this cell further, to a tolerance of 0.01 eV/Å, in r²SCAN at one k-point, at VASP's volume and with spin treated as in VASP. No atom moved by more than 0.03 Å. Our DFT code then relaxed the atoms again under each of six strains, at ±1%. A cell gives no moduli if an atom then moves by over 0.15 Å. One k-point is coarse for a metal, so a finer mesh could move the moduli either way. The moduli are Voigt's averages, an upper bound. Neighbours are counted within the mean of their solid-angle shells, and their means are over the atoms. The mean bond length is over all those pairs. The check against measurements used each kind of bond's median instead, and not this mean. The formation energy is from the elements' crystals and molecules, whose runs had their own cutoff and k-meshes, with no correction.", "check_against_measurements": {"summary": "Against measurements on amorphous metals, this method's mean error, and its root-mean-square error in a change, were: density 3% high and 9% (31 cases); Young's modulus 9% low and 17% (58 cases, and 2 with no value). Over amorphous materials of all sorts, they were 1% high and 2% for 50 bond lengths, and 1% high and 13% for 53 coordination numbers. No formation energy or thermal conductivity was compared. Magnetisations were compared almost only for alloys rich in Fe, Co and Ni. The spins start parallel, so a dilute alloy can keep a moment here and really be no ferromagnet, as Co₄₅Y₅₅ did, with 0.12 T. Moduli for which DFT relaxed the atoms under strain, as here, weren't compared with measurements. In those that were, a learned potential proposed how the atoms shift, which relaxes them less fully, and so gives stiffer values. So this record's method is probably further below measured moduli, on average, than that comparison shows.", "properties": {"density": {"bar": "missed, with an error in a change of 9%, against a bar of 5.5% and 80% for predicting no change", "least_change_taken_as_resolved": "10%"}, "Young's modulus": {"bar": "unchecked", "least_change_taken_as_resolved": "22%"}}}, "atoms_in_the_cell": {"Ta": 22, "W": 81}, "density_g_per_cm3": 17.992, "youngs_modulus_gpa": 199.154, "mean_coordination": 12.893, "mean_bond_length_angstrom": 2.937, "formation_energy_ev_per_atom": 0.299, "bulk_modulus_gpa": 260.02, "shear_modulus_gpa": 72.56, "failures": [], "structure_from_the_learned_potential": {"cubic_cell_side_angstrom": 12.02, "positions_angstrom": {"Ta": [[7.969, 4.802, 9.75], [8.642, 5.607, 0.404], [5.129, 2.823, 10.48], [9.791, 1.112, 3.906], [8.919, 0.708, 0.834], [5.481, 6.361, 4.44], [9.561, 5.985, 3.116], [4.346, 10.924, 4.687], [11.267, 5.481, 1.134], [9.623, 10.563, 2.599], [1.309, 7.382, 0.56], [3.607, 8.177, 5.869], [3.465, 5.566, 11.091], [2.311, 9.002, 3.165], [3.738, 4.662, 6.185], [6.331, 11.58, 6.787], [10.65, 0.235, 10.104], [11.64, 10.705, 4.324], [7.364, 3.16, 0.317], [6.249, 0.559, 0.46], [11.055, 4.971, 8.532], [8.915, 10.873, 5.696]], "W": [[2.426, 4.116, 8.942], [2.865, 1.34, 9.519], [4.667, 3.261, 1.088], [6.914, 4.684, 2.645], [7.051, 7.175, 1.897], [6.071, 5.528, 11.75], [3.554, 6.673, 8.28], [10.224, 10.189, 11.803], [1.881, 8.999, 7.91], [0.708, 8.276, 5.489], [9.674, 9.334, 9.195], [4.699, 10.587, 1.802], [11.071, 0.703, 6.747], [0.991, 11.803, 8.528], [4.387, 2.299, 7.579], [7.344, 9.847, 1.171], [2.398, 2.876, 11.535], [4.384, 5.998, 1.843], [6.352, 4.011, 5.564], [2.003, 2.13, 2.166], [9.487, 3.273, 1.867], [3.022, 10.826, 9.865], [11.908, 2.668, 0.443], [7.947, 10.941, 10.729], [11.485, 0.518, 1.849], [0.513, 1.276, 4.47], [8.279, 8.633, 3.738], [1.628, 3.882, 4.601], [5.611, 0.142, 9.461], [5.536, 1.582, 5.301], [7.909, 8.054, 11.091], [5.327, 8.699, 3.309], [0.596, 4.767, 11.017], [11.307, 10.262, 7.327], [10.746, 5.809, 5.725], [2.939, 6.403, 4.001], [5.376, 10.037, 10.945], [11.545, 3.479, 3.241], [0.22, 2.352, 9.413], [9.84, 8.356, 5.892], [9.655, 2.502, 8.463], [0.502, 6.044, 3.649], [8.266, 1.648, 5.922], [3.016, 1.521, 4.922], [8.516, 4.484, 7.061], [7.008, 11.449, 3.578], [5.432, 4.697, 8.566], [1.041, 0.182, 11.605], [6.541, 8.985, 5.737], [2.587, 9.9, 0.326], [4.543, 1.037, 2.735], [1.971, 4.686, 1.644], [11.25, 8.185, 3.248], [10.586, 6.85, 10.633], [5.761, 7.322, 9.751], [8.004, 6.388, 5.187], [9.745, 8.053, 1.152], [7.931, 1.602, 10.334], [6.912, 2.375, 8.042], [1.666, 11.055, 5.752], [6.095, 6.737, 7.129], [8.746, 6.996, 8.054], [4.297, 3.743, 3.572], [11.101, 3.205, 6.162], [0.195, 9.916, 1.401], [1.18, 6.749, 9.56], [3.543, 11.79, 7.297], [3.163, 8.303, 10.365], [1.628, 2.317, 7.037], [11.414, 7.672, 7.915], [4.702, 9.401, 8.053], [2.112, 11.617, 2.679], [9.985, 3.556, 11.024], [4.878, 8.07, 0.441], [0.349, 9.487, 10.225], [8.938, 3.776, 4.477], [1.364, 5.946, 6.741], [3.667, 0.509, 0.071], [8.59, 11.973, 8.275], [7.204, 9.479, 8.448], [7.007, 2.115, 3.06]]}}, "structure_relaxed_by_dft": {"cubic_cell_side_angstrom": 12.032, "positions_angstrom": {"Ta": [[7.912, 4.686, 9.715], [8.654, 5.626, 0.314], [5.199, 2.795, 10.502], [9.84, 1.151, 3.892], [8.96, 0.729, 0.784], [5.346, 6.356, 4.396], [9.488, 6.022, 3.048], [4.35, 10.877, 4.725], [11.31, 5.453, 1.127], [9.623, 10.628, 2.591], [1.314, 7.357, 0.597], [3.541, 8.129, 5.852], [3.461, 5.534, 11.153], [2.332, 9.002, 3.226], [3.69, 4.754, 6.208], [6.371, 11.538, 6.806], [10.661, 0.291, 10.154], [11.632, 10.67, 4.362], [7.367, 3.145, 0.337], [6.255, 0.511, 0.47], [11.004, 5.047, 8.544], [8.931, 10.997, 5.608]], "W": [[2.442, 4.078, 8.954], [2.897, 1.322, 9.472], [4.683, 3.261, 1.105], [6.925, 4.698, 2.624], [7.078, 7.193, 1.894], [6.069, 5.508, 11.747], [3.536, 6.689, 8.302], [10.297, 10.267, 11.903], [1.848, 9.009, 7.938], [0.648, 8.283, 5.582], [9.716, 9.406, 9.307], [4.711, 10.575, 1.801], [11.111, 0.826, 6.712], [0.966, 11.827, 8.54], [4.378, 2.319, 7.539], [7.376, 9.8, 1.153], [2.439, 2.854, 11.527], [4.34, 6.0, 1.822], [6.318, 4.048, 5.518], [2.067, 2.063, 2.116], [9.494, 3.282, 1.833], [3.027, 10.827, 9.884], [11.941, 2.624, 0.373], [7.984, 10.951, 10.745], [11.551, 0.492, 1.817], [0.534, 1.236, 4.446], [8.37, 8.687, 3.724], [1.714, 3.745, 4.579], [5.675, 0.14, 9.427], [5.608, 1.556, 5.307], [7.92, 8.09, 11.09], [5.428, 8.727, 3.317], [0.611, 4.737, 11.006], [11.262, 10.354, 7.336], [10.495, 6.059, 5.902], [2.7, 6.333, 3.973], [5.404, 10.061, 10.929], [11.638, 3.331, 3.053], [0.264, 2.356, 9.456], [9.749, 8.52, 5.947], [9.711, 2.513, 8.423], [0.216, 5.763, 3.946], [8.282, 1.7, 5.909], [3.045, 1.453, 4.92], [8.474, 4.477, 7.041], [6.976, 11.441, 3.545], [5.398, 4.703, 8.548], [1.08, 0.139, 11.631], [6.524, 8.982, 5.733], [2.597, 9.855, 0.372], [4.594, 1.021, 2.755], [1.968, 4.649, 1.674], [11.369, 8.096, 3.259], [10.653, 6.886, 10.71], [5.751, 7.336, 9.798], [7.914, 6.451, 5.12], [9.827, 8.081, 1.154], [7.963, 1.614, 10.349], [6.914, 2.35, 8.031], [1.653, 11.017, 5.788], [6.069, 6.778, 7.131], [8.663, 7.055, 8.088], [4.324, 3.716, 3.579], [11.174, 3.412, 6.041], [0.234, 9.878, 1.478], [1.204, 6.746, 9.534], [3.576, 11.788, 7.283], [3.178, 8.293, 10.407], [1.61, 2.277, 7.023], [11.332, 7.768, 7.991], [4.663, 9.39, 8.061], [2.141, 11.613, 2.693], [10.002, 3.548, 10.994], [4.973, 8.059, 0.409], [0.333, 9.51, 10.209], [9.005, 3.846, 4.482], [1.254, 5.96, 6.723], [3.672, 0.45, 0.084], [8.638, 12.008, 8.269], [7.198, 9.498, 8.47], [7.05, 2.115, 3.085]]}}, "run_times": ["melt and quench on the learned potential PET-MAD-S 1.6, 6 runs (97 to 104 atoms): 6,702 to 12,772 s each on 4 vCPUs (AMD EPYC).", "tight r²SCAN relaxation in our DFT code, 5 runs (97 to 103 atoms): 28 to 88 s each on 16 vCPUs (AMD EPYC, Intel Xeon).", "r²SCAN relaxations in our DFT code at a strain of each sign, 23 runs (97 to 103 atoms): 51 to 151 s each on 16 vCPUs (AMD EPYC, Intel Xeon)."]}